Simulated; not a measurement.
{"formula": "Co2O3F", "space_group": "Cmce", "property": "refractive index and optical absorption", "method": {"name": "r²SCAN+U by independent particles, moved to HSE06's gap, without excitons, local fields, phonons or spin–orbit coupling", "program": "dft", "known_error": "We have no test on magnets, and in our tests on 54 other crystals with direct gaps over 1.2 eV, it missed the refractive index measured below the gap by 3% on average."}, "notes": ["HSE06 can hold up moments and open a false gap in a compound that is really a metal, as many with one d electron or a mixed valence are.", "The onsets share the error of HSE06's gap. In our tests on 44 magnetic insulators of 3d metals, HSE06 missed the measured gap, mostly an edge of absorption, by 0.7 eV on average, and was usually too wide.", "Coordinates of k are in the reciprocal axes of the conventional cell.", "The remaining notes are on the crystal's structure and ground state.", "In our tests on oxides, the gap in r²SCAN with a U missed measured ones by 0.5 eV on average, and was about as often too wide as too narrow.", "r²SCAN+U can choose the wrong magnetic order, or give one to a crystal that really has none."], "caution": "Some of these results are doubtful; see the notes after them.", "values": {"refractive_index_at_long_wavelengths": 3.25, "electronic_permittivity": 10.5, "refractive_index_at_589_nm": 3.97, "refractive_index_at_589_nm_by_polarisation": {"along a": 4.06, "along b": 4.06, "along c": 3.94}, "birefringence_at_long_wavelengths": 1.163, "birefringence_at_589_nm": 0.125, "abbe_number": null, "onset_of_direct_absorption_at_1_per_μm_eV": 1.53, "onset_above_band_gap_eV": 0.59, "onset_of_direct_absorption_at_10_per_μm_eV": 1.57, "direct_absorption_at_589_nm_per_μm": 21, "efficiency_of_an_ideal_solar_cell_0.5_μm_thick_by_direct_absorption_percent": 16.5}, "structure": {"cell": {"a": 6.055, "b": 11.972, "c": 6.461}, "sites": [["Co", "8e", 0.25, 0.1245, 0.25], ["Co", "8f", 0, 0.1256, 0.715], ["O", "8e", 0.25, 0.2707, 0.25], ["O", "8e", 0.25, 0.4784, 0.25], ["O", "8f", 0, 0.1238, 0.4299], ["F", "8f", 0, 0.1255, 0.0304]], "relaxed_in": "r²SCAN+U (U = 2.3 eV on Co)", "starting_structure": "a calculated one from the Materials Project"}, "ground_state": {"method": "r²SCAN+U", "program": "dft", "energy_above_hull_meV_per_atom": 179, "magnetic_order": "antiferromagnetic", "kind_of_order_is_decided_in_this_method": false}, "notes_on_the_results": {"notes": ["Every transition is moved up by 1.02 eV, which makes the least direct gap 1.39 eV, as in HSE06. The band gap in HSE06 is 0.94 eV, and without phonons nothing is absorbed between the two.", "The transition across r²SCAN+U's least direct gap, at the zone-boundary point k = (0, 1, 0.5), is forbidden or nearly so: its Kane energy 2|p|²/m is under 0.01 eV. The first transition at that point whose mean Kane energy is 1 eV or more lies 2.18 eV higher.", "Some polarisation reaches 1 per μm at 1.52 eV, and at 1.81 eV all of them do, a spread of 0.29 eV. By axis, it is first reached at 1.81 eV along a, 1.52 eV along b and 1.75 eV along c.", "Up to 8 eV, the mean ε₂, smoothed by 0.1 eV, has peaks of 13 at 2.3 eV and 14 at 3.4 eV.", "Light of 589 nm lies above the direct gap, so the index there is the real part of a complex one, which we haven't tested and which can change fast with the wavelength. The mean index doesn't rise from 656 nm to 486, where it is 3.84 and 3.24, so it has no Abbe number.", "Sunlight (AM1.5G) offers 51.4 mA/cm² above the band gap of 0.94 eV, of which a film 500 nm thick on a mirror, with no reflection at its front, absorbs 28.1 by direct transitions. With only the radiative loss of a perfect absorber with that gap, a film's efficiency would be 16.5%. With so indirect a gap a real film also absorbs with a phonon's help, as silicon does, and could be far more efficient. That is as uncertain as the absorption near the edge.", "The shift exceeds the gap that it corrects, so the strength of the absorption near the edge is uncertain. Where that absorption is strong, the index is uncertain too, even at long wavelengths. In a magnet one shift for all transitions is crude, and those within an ion's own shell, which colour many such crystals, are missing.", "The remaining notes are on the crystal's structure and ground state.", "Another structure of this formula, one from the Materials Project in space group C2/m, lies 9 meV per atom below the crystal."]}, "run_times": {"this_property": ["HSE06 single point with band energies, 2 runs (24 atoms, 36 k-points, bands at 5 k-points, spin-polarised): 91 s to 1.8 min each on 16 vCPUs (AMD EPYC).", "PBEsol+U single point, 6 runs (24 atoms, 3×3×3 k-mesh, spin-polarised): 18 to 30 s each on 4 vCPUs (AMD EPYC), summing to 2.5 min.", "PBEsol+U search for the lowest filling of the orbitals (24 atoms, 3×3×3 k-mesh, spin-polarised, light settings): 2.5 min on 4 vCPUs (AMD EPYC).", "r²SCAN+U single point with independent-particle optics (24 atoms, 180 k-points, 90-point k-mesh for the optics, 216 bands, k·p interpolation between the k-points, spin-polarised): 2.5 min on 16 vCPUs (AMD EPYC).", "r²SCAN+U single point with independent-particle optics (24 atoms, 180 k-points, 1 k-point for the optics, 67 empty bands, spin-polarised): 2.0 min on 16 vCPUs (AMD EPYC).", "Together these used 2.4 vCPU-hours."]}}